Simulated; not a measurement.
{"formula": "FeSe", "space_group": "P2/c", "property": "band gap", "method": {"name": "HSE06, without phonons or spin–orbit coupling", "program": "dft", "known_error": "In our tests on 44 magnetic insulators of 3d metals, HSE06 missed the measured gap, mostly an edge of absorption, by 0.7 eV on average, and was usually too wide."}, "notes": ["Whether the gap is direct is judged in the zone of the magnetic cell, which is twice as large as the crystal's primitive cell and folds its bands.", "HSE06 can open a false gap in a magnetic chalcogenide, pnictide or intermetallic compound of V, Cr, Fe, Co or Ni that is really a metal, or make a real gap far too wide: in one of our tests three times the measured one.", "The remaining notes are on the crystal's structure and ground state.", "r²SCAN's large moments can open a gap in a chalcogenide or pnictide of Fe, Co or Ni that is really a metal, as FeSe is, though a real gap may also be over twice as wide.", "r²SCAN+rVV10 can choose the wrong magnetic order, or give one to a crystal that really has none."], "caution": "The crystal's structure or ground state is in some doubt; see the notes after the results.", "values": {"band_gap_eV": 1.01, "gap_type": "indirect", "least_direct_gap_eV": 1.19}, "structure": {"cell": {"a": 6.856, "b": 3.92, "c": 6.525, "beta": 106.43}, "sites": [["Fe", "4g", 0.1151, 0.2302, 0.1269], ["Se", "4g", 0.2644, 0.2699, 0.5151]], "relaxed_in": "r²SCAN+rVV10", "starting_structure": "a calculated one from the Alexandria database"}, "ground_state": {"method": "r²SCAN+rVV10", "program": "dft", "energy_above_hull_meV_per_atom": 27, "band_gap_eV": 0.07, "magnetic_order": "antiferromagnetic"}, "notes_on_the_results": {"notes": ["The remaining notes are on the crystal's structure and ground state.", "The crystal's relaxation began in space group R-3m with 4 atoms in the primitive cell, and didn't keep that symmetry.", "The crystal lies 27 meV per atom above another structure of this formula, a measured one (COD 4002152) in space group P4/nmm."]}, "run_times": {"this_property": ["HSE06 single point with band energies (16 atoms, 30 k-points, bands at 8 k-points, spin-polarised): 1.9 min on 16 vCPUs (Intel Xeon)."]}}